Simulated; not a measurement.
{"formula": "MnSO4", "space_group": "Cmcm", "property": "relaxed structure and ground state", "method": {"name": "r²SCAN", "program": "VASP 6.6.1", "in_general": "The crystal is relaxed with density functional theory in VASP, a plane-wave PAW code, using r²SCAN, a meta-GGA functional, with spin. DFT starts from a learned potential's guess (PET-MAD or PET-OMat) where that lies near the starting structure, and from the starting structure too where the guess goes far. A few collinear magnetic orders are tried wherever a moment survives, and the relaxation keeps the starting symmetry unless such an order lowers it. All this is at 0 K, for perfectly ordered crystals, without zero-point energy, spin–orbit coupling, a Hubbard U or long-range dispersion forces. VASP gives the energies, forces and stresses, and our own optimiser moves the atoms and the cell, with the stress corrected for the finite cutoff."}, "structure": {"cell": {"a": 5.28, "b": 8.055, "c": 6.8}, "sites": [["Mn", "4a", 0, 0, 0], ["S", "4c", 0, 0.3531, 0.25], ["O", "8f", 0, 0.2535, 0.0706], ["O", "8g", 0.2303, 0.4618, 0.25]], "relaxed_in": "r²SCAN", "starting_structure": "a measured one from the Crystallography Open Database", "before_relaxation": {"space_group": "Cmcm", "cell": {"a": 5.267, "b": 8.046, "c": 6.848}, "sites": [["Mn", "4a", 0, 0, 0], ["S", "4c", 0, 0.35, 0.25], ["O", "8f", 0, 0.25, 0.058], ["O", "8g", 0.25, 0.469, 0.25]]}}, "values": {"volume_Å3_per_atom": 12.05, "density_g_per_cm3": 3.47, "formation_energy_eV_per_atom": -1.728, "cohesive_energy_eV_per_atom": 4.62, "band_gap_eV": 3.71, "least_direct_gap_eV": 3.76, "magnetic_order": "antiferromagnetic", "net_spin_moment_μB_per_formula_unit": 0.0, "largest_atomic_spin_moment_μB": 4.21}, "measured": ["Measured at an unlisted temperature: a = 5.267 Å, b = 8.046 Å and c = 6.848 Å (Neues Jahrbuch für Mineralogie. Monatshefte, page 210, 1958; COD 1538523). The relaxed volume is 0.3% smaller. In the measured cell, the relaxed fractional coordinates put every atom within 0.12 Å of its measured place. One S atom's 4 nearest O in the measured crystal lie at a mean of 1.58 Å, and in the relaxed one the same atoms lie at a mean of 1.48 Å. Either the calculation or the measurement may be at fault, since published coordinates are often much less sure than the cell."], "notes_on_the_results": {"notes": ["Relaxed MnSO₄: space group Cmcm, 12 atoms in the primitive cell, 12.05 Å³ per atom, 3.47 g/cm³", "Neighbours: Mn has 6 O (2 at 2.10 and 4 at 2.24 Å) [MnO₆ octahedron, angles 79 to 101°]. S has 4 O (2 at 1.46 and 2 at 1.50 Å). O1 has 1 S at 1.46 Å and 1 Mn at 2.10 Å (S–O–Mn 137°). O2 has 1 S at 1.50 Å and 2 Mn at 2.24 Å. The shortest Mn–Mn distance is 3.40 Å.", "Formation energy: −1.728 eV per atom, from antiferromagnetic δ-Mn (space group Im-3m, lower in r²SCAN than its usual form), orthorhombic S₈ (space group Fddd) and O₂ molecules.", "Cohesive energy: 4.62 eV per atom, from free atoms. The elements' own are Mn 3.23, S 2.93, O 2.81.", "Magnetism: antiferromagnetic, with no net moment. Spins are opposed in all of the Mn–Mn pairs at 3.40 Å and in none at 4.82 Å. The spins form alternating (001) layers, 3.4 Å apart. The moments within atomic spheres, whose radii are about 0.4 of each atom's shortest bond and so grow with it, are Mn ±4.21 μB.", "This is the lowest state found from nine collinear starts. On the structure relaxed from parallel spins, rougher runs with fewer k-points give the states these energies in meV per Mn, by the share of Mn–Mn pairs that are opposed: this order (all at 3.40 Å and none at 4.82 Å), −9.3; all at 3.40 Å and half at 4.82 Å, −9.2; none at 3.40 Å and all at 4.82 Å, −8.9; half at 3.40 Å and half at 4.82 Å, −8.8; parallel, 0. With the full k-points, and relaxed only where that promised a gain, this state lies 9.3 meV per Mn below parallel spins. Relaxing this order promised next to no gain, so its structure is the one to which the parallel start relaxed. In the rougher runs, another order has nearly this one's energy, and a gap in r²SCAN that is about 0.7 eV narrower. The list leaves out further states, from −7.2 up.", "Band gap (r²SCAN): 3.71 eV, indirect, from the zone-boundary point k = (0.5, 0.5, 0.5) to the zone-boundary point k = (0, 1, 0.5). The least direct gap is 3.76 eV, at the zone-boundary point k = (0, 1, 0.5). Here k is in the reciprocal axes of the conventional cell."]}, "run_times": {"this_calculation": ["VASP, r²SCAN single point, 10 runs (spin-polarised, light settings): from 2.5 min (12 atoms, 32 k-points) to 11 min (24 atoms, 16 k-points) on 4 vCPUs (AMD EPYC), summing to 72 min.", "VASP, r²SCAN single point, 2 runs (12 atoms, 144 k-points, spin-polarised): 2.8 to 4.2 min each on 16 vCPUs.", "The learned potential PET-OMat, finite-difference Hessian to precondition DFT's relaxation (12 atoms): 12 s on 4 vCPUs (AMD EPYC).", "VASP, r²SCAN relaxation (12 atoms, 45 k-points, spin-polarised, 3 steps): 5.8 min on 16 vCPUs (AMD EPYC).", "VASP, r²SCAN single point with band energies (12 atoms, 144 k-points, bands at 205 k-points, spin-polarised): 11 min on 16 vCPUs (AMD EPYC).", "Together these used 11 vCPU-hours."]}}